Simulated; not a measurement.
{"formula": "AmOF", "space_group": "R-3m", "property": "magnetic ground state among collinear orders", "method": {"name": "r²SCAN", "program": "dft", "known_error": "On compounds of Ce, Yb and the actinides in our tests, it told rightly whether a magnet has a net moment or is an antiferromagnet in 29 of 41, and gave moments to 30 of 43 that have no magnetic order."}, "notes": ["The moments are spins alone, and a site's is that within a sphere whose radius is about 0.4 of its atom's shortest bond.", "The values with spin–orbit coupling rest on a further run, with no atom moved and the spins started along c. All the others leave it out.", "Nearly all the compounds of Am from which the hull is built are copies of like elements' compounds, so a missing competing phase is likelier than usual.", "A partly filled 5f shell has several states in r²SCAN, and a calculation can end in one that is up to 0.1 eV per atom above the lowest, with another gap and another ranking of the magnetic orders. In our tests against measurement, r²SCAN bound trivalent americium too weakly, by about 0.8 eV for each Am atom, and tetravalent by 0.4. So it can make americium divalent where it really isn't.", "The moments on americium are the spins alone, without the orbital moment. In trivalent americium, the usual kind, the orbital moment cancels the spin, so americium may really have no moment.", "r²SCAN puts the filled 5f levels of americium too high and the empty ones too low, so the real gap may be much wider than r²SCAN's, as it was by 1.5 to 2 eV in our tests of three dioxides.", "The ground state's two gaps alone don't show whether spin–orbit coupling has inverted the bands.", "With spin–orbit coupling a gap in r²SCAN is usually too narrow, unless the bands are inverted, so it needn't be nearer the real one than the gap without."], "caution": "Some of these results are doubtful; see the notes after them.", "structure": {"cell": {"a": 3.95, "c": 19.601}, "sites": [["Am", "6c", 0, 0, 0.2415], ["O", "6c", 0, 0, 0.1231], ["F", "6c", 0, 0, 0.3705]], "relaxed_in": "r²SCAN", "starting_structure": "a guess, made by putting other elements into another crystal's structure, with its cell estimated from like compounds, by learned potentials and a fit to DFT's volumes"}, "values": {"magnetic_order": "antiferromagnetic", "kind_of_order_is_decided_in_this_method": true, "net_moment_μB_per_formula_unit": 0.0, "site_moments_μB": {"Am": [5.41, -5.41]}, "with_spin_orbit": {"sizes_of_spin_moments_μB": {"Am": 5.23}}, "without_it_on_the_same_k_points": {"sizes_of_spin_moments_μB": {"Am": 5.41}}, "list_of_orders": [{"order": "spins opposed in 1/3 of the Am–Am pairs at 3.71 Å and 2/3 at 4.26 Å", "energy_meV_per_magnetic_atom": -3.6}, {"order": "the ground state's order (spins opposed in all of the Am–Am pairs at 3.71 Å and all at 4.26 Å)", "energy_meV_per_magnetic_atom": -3.6}, {"order": "spins opposed in 1/3 of the Am–Am pairs at 3.71 Å and 1/3 at 4.26 Å", "energy_meV_per_magnetic_atom": -3.2}, {"order": "spins opposed in 2/3 of the Am–Am pairs at 3.71 Å and 2/3 at 4.26 Å", "energy_meV_per_magnetic_atom": -3.1}, {"order": "parallel spins", "energy_meV_per_magnetic_atom": 0}]}, "ground_state": {"method": "r²SCAN", "program": "dft", "energy_above_hull_meV_per_atom": 0}, "notes_on_the_results": {"notes": ["By their coarse meshes of k-points, the list's energies can be several meV off.", "Spins are opposed in all of the Am–Am pairs at 3.72 Å and in none at 3.95 Å. The spins form alternating (001) layers, 2.9 to 3.6 Å apart.", "This is the lowest state found from eight collinear starts. The list's distances and energies, per Am, are from rougher runs with fewer k-points, on the structure relaxed from parallel spins. With the two compared states relaxed and with the full k-points, this state lies 3.8 meV per Am below parallel spins. The list leaves out further states, from −2.6 up."]}}